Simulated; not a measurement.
{"formula": "RbKAu2F8", "space_group": "I-4", "property": "spin–orbit splittings at the band edges", "method": {"name": "r²SCAN with spin–orbit coupling", "program": "dft", "known_error": "In our tests on 11 semiconductors with no atom heavier than tellurium, r²SCAN's split-off energies were typically 5% under the measured ones (in Carrier and Wei, arXiv:cond-mat/0403409), while its gaps are usually too narrow, and its spin splittings have had only one test against measurement (Sakano et al., arXiv:1205.3005)."}, "notes": ["The bands, and so the gap, were made self-consistent with spin–orbit coupling, with no atom moved.", "Coordinates of k are in the reciprocal axes of the conventional cell.", "The remaining notes are on the crystal's structure and ground state.", "In our tests on compounds of Rh, Ir, Pd, Pt or Au with oxygen or a halogen, the gap in r²SCAN was typically 30 to 50% narrower than HSE06's, which may itself be too wide.", "With spin–orbit coupling a gap in r²SCAN is usually too narrow, so it needn't be nearer the real one than the gap without."], "values": {"r²SCAN_gap_without_the_coupling_eV": 2.98, "r²SCAN_gap_with_the_coupling_eV": 2.72, "valence_top_at": "near k = (0.33, 0, 0)", "conduction_bottom_at": "Γ", "valence_spin_splitting_meV": 240, "conduction_spin_splitting_meV": 0, "conduction_spin_splitting_coefficient_α_eV_Å": "under 0.05"}, "structure": {"cell": {"a": 6.196, "c": 10.448}, "sites": [["Rb", "2a", 0, 0, 0], ["K", "2c", 0, 0.5, 0.25], ["Au", "2b", 0, 0, 0.5], ["Au", "2d", 0, 0.5, 0.75], ["F", "8g", 0.0773, 0.302, 0.4921], ["F", "8g", 0.1231, 0.2127, 0.756]], "relaxed_in": "r²SCAN", "starting_structure": "a calculated one from the Alexandria database"}, "ground_state": {"method": "r²SCAN", "program": "dft", "energy_above_hull_meV_per_atom": 27, "magnetic_order": "none"}, "notes_on_the_results": {"notes": ["Without the coupling, the valence edge at the zone-boundary point k = (0.5, 0.5, 0.5) has three levels within 123 meV. With it, the second pair of levels there lies 152 meV lower than the first, and the third 286 meV lower. The closest fit to one threefold level has a split-off energy of 246 meV. That doesn't count as a value, since without the coupling another level lies only 22 meV beyond them, and may be among those pairs.", "Without the coupling, the conduction edge isn't a threefold level that lies clear of the other bands, so it gets no split-off energy.", "Spins at the valence edge: the next level's spin isn't opposed to the edge's. The edge and the nearest level with an opposed spin lie 242 meV apart. The edge is a valley away from the k-points at which time reversal makes them meet, so it has no linear coefficient. Of such points the band comes nearest to the edge at the zone-boundary point k = (0.5, 0, 0.5), 44 meV lower, near which its branches part by 2αk, with α of 0.23 eV Å roughly along [1 2 3], 0.15 roughly along [0 3 −1], and 0.06 at right angles to both.", "Spins at the conduction edge: the band's two branches lie within 1 meV of each other. Near Γ they have no splitting that is linear in k, or one with a coefficient under 0.05 eV Å. The fit gives about 0.005, which is too small to be resolved here."]}, "run_times": {"this_property": ["r²SCAN+SOC single point with band energies (12 atoms, 4×4×4 k-mesh, with a search for the band edges over many further k-points): 24 s on 16 vCPUs (Intel Xeon)."]}}